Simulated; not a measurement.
{"formula": "V4O3F5", "space_group": "Cm", "property": "orbital make-up of the electronic states", "method": {"name": "r²SCAN+U (U = 1 eV on V), with Löwdin's projections of the states", "program": "our DFT code", "known_error": "In our tests on eleven compounds of Cr to Ni, VASP's U, which acts on other orbitals than our DFT code's, gave the d states 1 to 9 points more of the valence edge, in one made the lowest empty state another band's, and moved the d states' centre up by up to 0.4 eV and the anion's p down by up to 0.6 in the five where those were compared, while another choice of orbitals often changes a share by 10 to 60% of itself."}, "notes": ["Our DFT code projects the states on free atoms' orbitals, made orthogonal by Löwdin's method, and our own script averages over energy, so counts and shares are approximate.", "A shell's centre is the mean energy of the middle 80% of its filled states, over all its element's atoms, and its marks are the means around their 10% and 90% points. Its count includes its share of the bonds, so a formally empty shell has one too.", "What a shell has below the lowest energy that is counted, as in the 2s bands of N, O and F, is left out, so its count can be short.", "Energies are from the valence-band top, and states are counted down to −12 eV. A shell may have gaps between its marks, so its centre is a mean and needn't be a level. Weight in a distant band can pull a mark far out, and the centre too.", "The U lowers the filled states of the shell that it acts on and raises the empty ones, so these figures depend on its size.", "The shares of the highest filled and the lowest empty state are means over any states that are degenerate with them. Those within 0.3 eV can differ, since a flatter band nearby can outweigh that state.", "The rest of the states lies in shells that aren't named, such as most elements' outer s, or in no orbital, as between the atoms. Most metals' empty p shells aren't projected on, so their neighbours' counts and shares take in part of that weight.", "The remaining notes are on the crystal's structure and ground state.", "In our tests on five chlorides and bromides, the gap in r²SCAN with a U was up to 1.5 eV too narrow. We have tested no fluoride, whose gap may be several eV too narrow.", "r²SCAN+U can choose the wrong magnetic order, or give one to a crystal that really has none.", "With a U, an order of the d orbitals can distort a crystal far more than it really does."], "caution": "The crystal's structure or ground state is in some doubt; see the notes after the results.", "values": {"filled_shells": {"V 3d": {"electrons_per_atom": 3.2, "centre_eV": -2.48, "lower_mark_eV": -7.3, "upper_mark_eV": -0.4}, "O 2p": {"electrons_per_atom": 5.0, "centre_eV": -4.61, "lower_mark_eV": -6.5, "upper_mark_eV": -3.5}, "F 2p": {"electrons_per_atom": 5.6, "centre_eV": -7.21, "lower_mark_eV": -8.3, "upper_mark_eV": -5.6}}, "shares_within_0.3_eV_of_the_valence_band_top_percent": {"V 3d": 85, "O 2p": 10, "F 2p": 4, "the rest": 1}, "shares_within_0.3_eV_of_the_conduction_band_bottom_percent": {"V 3d": 73, "O 2p": 21, "F 2p": 3, "the rest": 2}, "shares_of_the_highest_filled_state_percent": {"V 3d": 81, "O 2p": 12, "F 2p": 6, "the rest": 1}, "shares_of_the_lowest_empty_state_percent": {"V 3d": 73, "O 2p": 25, "the rest": 1}, "other_spins_edge_below_the_valence_band_top_eV": 3.41, "other_spins_edge_above_the_conduction_band_bottom_eV": 1.67, "top_and_bottom_have_opposite_spins": false}, "structure": {"cell": {"a": 8.885, "b": 6.852, "c": 6.122, "beta": 133.39}, "sites": [["V", "2a", 0, 0, 0], ["V", "2a", 0.0099, 0, 0.5414], ["V", "2a", 0.4678, 0, 0.7304], ["V", "2a", 0.5029, 0, 0.2631], ["O", "2a", 0.1753, 0, 0.4373], ["O", "2a", 0.209, 0, 0.9659], ["O", "2a", 0.7957, 0, 0.5465], ["F", "2a", 0.7871, 0, 0.0548], ["F", "4b", 0.4919, 0.197, 0.0008], ["F", "4b", 0.498, 0.1965, 0.5123]], "relaxed_in": "r²SCAN+U (U = 1 eV on V)", "starting_structure": "a calculated one from the Alexandria database"}, "ground_state": {"method": "r²SCAN+U", "program": "our DFT code", "energy_above_hull_meV_per_atom": 39, "magnetic_order": "ferromagnetic"}, "notes_on_the_results": {"notes": ["The remaining notes are on the crystal's structure and ground state.", "The crystal's relaxation began in space group Imm2 with 12 atoms in the primitive cell, and didn't keep that symmetry.", "The electrons with a U may settle in several states, and this is the lowest that a search found in this cell."]}, "run_times": {"this_property": ["Our DFT code, r²SCAN+U single point with density of states (12 atoms, 7×7×7 k-mesh, 13×13×13 k-mesh for the density of states, spin-polarised): 1.9 min on 16 vCPUs (AMD EPYC)."]}}